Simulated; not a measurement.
{"title": "The resistivity that dilute Ru adds to Cu", "method": "Plane-wave PAW DFT in our DFT code, at 570 eV with a Fermi–Dirac smearing of 0.1 eV. In a small cell of 64 sites, r²SCAN relaxed each defect from one or more shaken starts with no symmetry, and the lowest end was searched for lower electronic and magnetic states in each functional but LAK, which is run without spin, and only where r²SCAN finds no moment. A moment that gains under 0.01 eV is dropped. That form, and up to two within 0.2 eV of it, were then relaxed with their symmetry held in a large cell of 216 sites at the crystal's own lattice, which chose between them. The resistivity is that of a lone defect in the infinite metal, to all orders in the large cell's self-consistent potential (on 4×4×4 k-points), and is averaged over its equivalent sites and orientations. One at.% is one defect for each 100 of the crystal's atoms. PBEsol, RPBE and LAK take the same structure, scaled to their own volume of the crystal. It's the cold, dilute limit, with no phonons, clusters or Kondo effect, and with no spin–orbit coupling unless that is named.", "our tests": "In our r²SCAN tests on about ten symmetric defects in six good metals, a denser mesh or a smearing of 0.04 eV changed the resistivity by at most 2%, and a cell of half the size by at most 4% (or 5% for one very weak scatterer). On 28 impurities' places, about twice as many fresh starts of the same kinds found nothing lower by more than about 0.01 eV, but other kinds of start often did. The functionals' spread is no bound on the error. Where H, B, C, N, O, F, P, S, Cl or Ar stands for a host atom, it was also searched from farther off that site. That found a lower form or pair at about one site in five, as their records say. Other guests had that search only in a few roomy hosts. About 600 of the searched sites also had a wider search in VASP, which led to a still lower form or pair at about 4% of them, so some of the rest probably have one too.", "lab check": "This method passed its lab check on elemental metals. The main method differed from the measured residual resistivities of 67 solutes and vacancies, in 12 elemental metals, by 30% on average, where our limit for passing is 35%. The 6 vacancies were off by a factor of 1.6 on average (5 too high), and the 12 solutes in cobalt by a factor of 1.6 on average (11 too low). The worst was a magnetic solute, too low by a factor of 4.9 in r²SCAN, but within a quarter in three other functionals. The main method differed from 6 less certain values, among them Ru's only two, by a factor of 2.3 on average. We found no measurement for Rh, Ir or a compound.", "host": {"formula": "Cu", "structure": "fcc", "space group": "Fm-3m (225)", "a, b and c in r²SCAN, Å": [3.576, 3.576, 3.576]}, "defects": [{"defect": "Ru on the Cu site", "the added resistivity in the dilute limit, in µΩ·cm per at.%, as a mean over directions": {"r²SCAN": 9.14, "PBEsol": 9.17, "RPBE": 9.22, "LAK": 9.18}, "the methods' range, as % of their mean": 1, "that resistivity from the small cell, in r²SCAN": {"relaxed": 9.41, "with the host's atoms left on their sites": 9.41}, "the relaxed defect, in r²SCAN": {"nearest atoms' distances from it, Å (and those of their sites in the perfect crystal)": ["12 Cu at 2.56 (2.53)"], "largest move of a host atom, Å": 0.03, "swelling of the crystal at a fixed number of sites, Å³, from the stress": 3.1, "Bader charge, e": -0.25}, "search": {"starts": 1}}], "series": ["The resistivity of Ru in place of an atom in conductors for wiring", "The resistivity of foreign atoms on the Cu site of Cu"], "structures, in r²SCAN": {"crystal": {"primitive vectors, Å": [[0.0, 1.7879, 1.7879], [1.7879, 0.0, 1.7879], [1.7879, 1.7879, 0.0]], "atoms, Å": ["Cu 0 0 0"], "supercell, in primitive vectors": [[6, 0, 0], [0, 6, 0], [0, 0, 6]]}, "Ru on the Cu site": {"place in the crystal, Å": [0.0, 0.0, 0.0], "nearest atoms, from there": ["Ru 0 0 0", "Cu 1.807 1.807 0", "Cu -1.807 -1.807 0", "Cu 1.807 0 1.807", "Cu 0 -1.807 1.807", "Cu -1.807 0 -1.807", "Cu 0 1.807 -1.807", "Cu 0 1.807 1.807", "Cu -1.807 0 1.807", "Cu -1.807 1.807 0", "Cu 0 -1.807 -1.807", "Cu 1.807 0 -1.807", "Cu 1.807 -1.807 0", "Cu 0 0 3.577", "Cu 0 3.577 0", "Cu -3.577 0 0", "Cu 3.577 0 0", "Cu 0 -3.577 0", "Cu 0 0 -3.577"]}}, "run_times": ["r²SCAN relaxation of the perfect crystal in our DFT code (1 atoms): 4 s on 8 vCPUs (AMD EPYC).", "r²SCAN relaxations from several starts, without symmetry, in our DFT code (64 atoms): 690 s on 16 vCPUs (AMD EPYC).", "r²SCAN search for lower electronic states in our DFT code (64 atoms): 445 s on 16 vCPUs (AMD EPYC).", "PBEsol stresses of the perfect crystal, for its volume, in our DFT code (1 atoms): 5 s on 8 vCPUs (AMD EPYC).", "PBEsol search for lower electronic states in our DFT code (64 atoms): 115 s on 16 vCPUs (AMD EPYC).", "RPBE stresses of the perfect crystal, for its volume, in our DFT code (1 atoms): 6 s on 8 vCPUs (AMD EPYC).", "RPBE search for lower electronic states in our DFT code (64 atoms): 169 s on 16 vCPUs (AMD EPYC).", "r²SCAN relaxation in our DFT code (216 atoms): 90 s on 16 vCPUs (AMD EPYC).", "r²SCAN residual resistivity in our DFT code, 3 runs (64 to 216 atoms): 36 to 317 s each on 16 vCPUs (AMD EPYC).", "PBEsol residual resistivity in our DFT code (216 atoms): 261 s on 16 vCPUs (AMD EPYC).", "RPBE residual resistivity in our DFT code (216 atoms): 284 s on 16 vCPUs (AMD EPYC).", "LAK stresses of the perfect crystal, for its volume, in our DFT code (1 atoms): 6 s on 8 vCPUs (AMD EPYC).", "LAK residual resistivity in our DFT code (216 atoms): 335 s on 16 vCPUs (AMD EPYC).", "r²SCAN single point on the perfect supercell in our DFT code, 2 runs (64 to 216 atoms): 12 to 35 s each on 16 vCPUs (AMD EPYC).", "PBEsol single point on the perfect supercell in our DFT code (216 atoms): 30 s on 16 vCPUs (AMD EPYC).", "RPBE single point on the perfect supercell in our DFT code (216 atoms): 32 s on 16 vCPUs (AMD EPYC).", "r²SCAN stresses of the perfect crystal, for its volume, in our DFT code (1 atoms): 7 s on 8 vCPUs (AMD EPYC)."]}